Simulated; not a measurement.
{"reaction": "TiCl3(hfac) → TiCl3 + hfac", "what": "Loss of hfac from trichloro(hexafluoroacetylacetonato)titanium as a radical, in the gas", "ligands": {"hfac": "hexafluoroacetylacetonato"}, "about": "Each species is calculated as one uncharged molecule in vacuum, in its lowest form found, whatever its form in a real solid, liquid or vapour. Molecules are chosen to fill series, and some have never been made.", "series": ["Loss of hfac from MCl3(hfac) as a radical, in the gas", "Loss of X from TiCl3X as a radical, in the gas"], "method": {"program": "The DFT code, in Gaussian basis sets, with all electrons and scalar relativity (X2C).", "structures": "Shapes, conformers and spins were searched with the learned potential OrbMol-v2. The lowest few of each spin were then relaxed in PBE0-D3(BJ), which also gave the harmonic vibrations. That used x2c-TZVPPall on C and H, and the energies' basis on other atoms.", "energies": "Single points on those structures, each with a search for lower electronic states, in x2c-TZVPPall (quadruple zeta from K on) with added diffuse functions, and with no counterpoise correction. Open shells are unrestricted, and so is a singlet where that lowers it. Each species has the spin that is lowest in ωB97M-V, which is the main method. ωB97M(2) is a double hybrid. Its second-order term can fail badly for a partly filled d shell, above all in the first row.", "CCSD(T)": "On restricted Hartree–Fock orbitals, in x2c-TZVPPall, plus MP2's change on going to x2c-QZVPPall with added diffuse functions. Hf to Hg instead have cc-pwCVTZ-PP and cc-pwCVQZ-PP, with core potentials. The valence is correlated, with any shells just under it, and the rest is frozen. It isn't extrapolated to a complete basis.", "thermal_terms": "An ideal gas at 1 bar, of rigid rotors with PBE0-D3(BJ)'s unscaled harmonic vibrations. The entropy of modes under about 100 cm⁻¹ is damped by Grimme's formula. Only one conformer counts, so entropies and free energies of floppy molecules are rough. All the methods share these terms, and the spin–orbit shift.", "charges_and_bond_orders": "Intrinsic charges and spin populations come from the DFT code's own form of intrinsic atomic orbitals, and bond orders are Wiberg–Mayer indices in similar orbitals.", "spin_orbit_coupling": "Only degenerate radicals' first-order lowering is counted, from their PBE0 orbitals, or for a free atom from the DFT code's built-in PBE atom."}, "check_against_measurements": "This reaction counts as unchecked, as the check had too few cases like it. On 30 measured transition metals' bond enthalpies (nearly all to F, Cl or methyl, and none of them to Zr or Hf), ωB97M-V is off by a mean of 18 kJ/mol (4.8%), and passes the marks that were set beforehand.", "check_of_the_search": "Of 139 random reactions that were searched again, with 2.5 times the effort and other random starts, 0 of 263 species and 2 of 32 saddles came out over 4 kJ/mol lower. The largest fall in a barrier was 41 kJ/mol (13%). The reaction enthalpies moved by a mean of 0.1 kJ/mol (0.04%). That leaves out 1 whose repeat hadn't ended.", "doubts": ["Some of these results are doubtful; see the notes after them."], "products_less_reactants": {"enthalpy_at_298_K_kJ_per_mol": {"ωB97M-V": 338.5, "PBE0-D3(BJ)": 354.9, "r²SCAN-D4": 387.9, "ωB97M(2)": 371.3, "CCSD(T)": 374.5}, "agreement": "The 5 values agree on its sign. They span 49 kJ/mol, or 15% of ωB97M-V's.", "its_parts_kJ_per_mol": {"ωB97M-V electronic energy": 349.2, "spin–orbit shift": 0.0, "PBE0-D3(BJ) zero-point energy": -12.3, "heating to 298 K": 1.5}, "PBE0-D3(BJ)_entropy_at_298_K_J_per_mol_K": 213, "ωB97M-V_Gibbs_energy_at_1_bar_kJ_per_mol": {"298 K": 275, "500 K": 230, "700 K": 186}, "D3(BJ)_dispersion's_part_of_PBE0's_value_kJ_per_mol": 19.2}, "the_broken_bond_in_PBE0-D3(BJ)": {"ligand": "hfac", "binds": "by 2 of its 2 possible donor atoms", "distances_Å": {"Ti–O": [1.946, 2.076]}, "sum_of_those_bonds'_orders": 0.95, "ligand's_intrinsic_charge_e": -0.39, "ligand's_Bader_charge_e": -0.63, "electronic_energy_to_part_the_unrelaxed_fragments_kJ_per_mol": 465, "their_relaxation_afterwards_kJ_per_mol": {"the rest": -57, "the ligand": -42}}, "ceilings_on_the_rate": {"method": "A rough ceiling, as no path was searched: the equilibrium constant, times the rate at which the two products would rejoin if every collision of hard spheres 5 Å across did so, and at most kT/h. A barrier to rejoining, a change of spin or the need to line up makes the real rate lower, perhaps by powers of ten. It's the forward rate alone, in the high-pressure limit, so a small molecule at a reactor's pressure can be far slower, and a surface far faster. The rates aren't checked against measurements, and an error of 10 kJ/mol changes one 8-fold at 300 °C. The methods share their entropies, whose error can be tenfold too, and isn't in the spread.", "200 °C": {"log10_of_the_rate_per_s": {"ωB97M-V": -16.5, "PBE0-D3(BJ)": -18.3, "r²SCAN-D4": -21.9, "ωB97M(2)": -20.1, "CCSD(T)": -20.4}, "spread_across_methods_in_powers_of_ten": 5.5, "in_ωB97M-V": {"set_by": "the products' parting", "ΔH_kJ_per_mol": 337, "log10_of_the_prefactor_of_exp(−ΔH/RT)_per_s": 20.7}}, "300 °C": {"log10_of_the_rate_per_s": {"ωB97M-V": -9.9, "PBE0-D3(BJ)": -11.4, "r²SCAN-D4": -14.4, "ωB97M(2)": -12.9, "CCSD(T)": -13.2}, "spread_across_methods_in_powers_of_ten": 4.5, "in_ωB97M-V": {"set_by": "the products' parting", "ΔH_kJ_per_mol": 336, "log10_of_the_prefactor_of_exp(−ΔH/RT)_per_s": 20.7}}, "400 °C": {"log10_of_the_rate_per_s": {"ωB97M-V": -5.4, "PBE0-D3(BJ)": -6.7, "r²SCAN-D4": -9.2, "ωB97M(2)": -7.9, "CCSD(T)": -8.2}, "spread_across_methods_in_powers_of_ten": 3.8, "in_ωB97M-V": {"set_by": "the products' parting", "ΔH_kJ_per_mol": 335, "log10_of_the_prefactor_of_exp(−ΔH/RT)_per_s": 20.6}}}, "species": [{"species": "TiCl3(hfac)", "name": "trichloro(hexafluoroacetylacetonato)titanium", "formula": "C5HCl3F6O2Ti", "spin": "singlet", "starts_relaxed": {"by the learned potential": 24, "by DFT, until clearly higher": 3}, "in_PBE0-D3(BJ)": {"bonds_to_the_centre": [{"ligand": "Cl", "count": 1, "distances_Å": {"Ti–Cl": 2.196}, "bond_order": 1.05, "relaxed_force_constant_N_per_m": 230, "ligand's_intrinsic_charge_e": -0.31}, {"ligand": "Cl", "count": 2, "distances_Å": {"Ti–Cl": 2.181}, "bond_order": 1.06, "relaxed_force_constant_N_per_m": 233, "ligand's_intrinsic_charge_e": -0.3}, {"ligand": "hfac", "count": 1, "binds": "by 2 of its 2 possible donor atoms", "distances_Å": {"Ti–O": [1.946, 2.076]}, "sum_of_those_bonds'_orders": 0.95, "ligand's_intrinsic_charge_e": -0.39}], "angles_degrees": {"Cl–Ti–Cl": [99, 115], "Cl–Ti–O": [87, 89, 121, 169], "O–Ti–O": [80]}, "centre's_charge_e": {"intrinsic": 1.3, "Bader": 2.18}, "dipole_moment_D": 3.3, "highest_filled_level_eV": -8.82, "orbital_gap_eV": 4.82, "zero_point_energy_kJ_per_mol": 189.3, "entropy_at_298_K_J_per_mol_K": 581, "strongest_harmonic_infrared_bands_[cm⁻¹,km/mol]": [[1158, 217], [1217, 459], [1248, 582], [1272, 536], [1709, 453]], "atoms_Å": "Ti 0.000 0.000 0.000; Cl -0.948 -1.787 -0.854; Cl 0.293 -0.708 2.042; Cl 1.810 0.042 -1.217; F -3.727 3.746 -0.874; C -3.354 2.474 -0.992; F -4.247 1.715 -0.366; F -3.354 2.155 -2.282; C -1.961 2.238 -0.397; O -1.574 1.032 -0.494; C -1.258 3.273 0.167; C 0.010 2.992 0.692; C 0.840 4.115 1.336; F 1.988 4.256 0.684; F 0.195 5.280 1.309; F 1.103 3.811 2.602; O 0.557 1.877 0.690; H -1.669 4.267 0.205"}}, {"species": "TiCl3", "name": "titanium trichloride", "formula": "Cl3Ti", "spin": "doublet", "⟨S²⟩_in_ωB97M-V": 0.753, "starts_relaxed": {"by the learned potential": 16, "by DFT, until clearly higher": 5}, "in_PBE0-D3(BJ)": {"bonds_to_the_centre": [{"ligand": "Cl", "count": 3, "distances_Å": {"Ti–Cl": 2.19}, "bond_order": 0.99, "relaxed_force_constant_N_per_m": 248, "ligand's_intrinsic_charge_e": -0.4}], "angles_degrees": {"Cl–Ti–Cl": [120]}, "centre's_charge_e": {"intrinsic": 1.18, "Bader": 1.81}, "centre's_intrinsic_spin_population": 1.08, "dipole_moment_D": 0.0, "highest_filled_level_eV": -7.67, "orbital_gap_eV": 4.49, "zero_point_energy_kJ_per_mol": 9.9, "entropy_at_298_K_J_per_mol_K": 333, "strongest_harmonic_infrared_bands_[cm⁻¹,km/mol]": [[503, 340]], "atoms_Å": "Ti 0.000 0.000 0.000; Cl 0.498 -2.129 0.122; Cl -1.982 0.623 -0.694; Cl 1.484 1.506 0.572"}}, {"species": "hfac", "name": "the neutral radical of the hexafluoroacetylacetonato ligand", "formula": "C5HF6O2", "smiles": "[O]C(=CC(=O)C(F)(F)F)C(F)(F)F", "spin": "doublet", "⟨S²⟩_in_ωB97M-V": 0.775}], "notes_on_the_results": {"doubts": ["ωB97M-V's reaction energy is 36 kJ/mol below CCSD(T)'s 385 (both electronic), so the main value is unsure."]}, "run_times": ["search over shapes, conformers and spins, with the learned potential OrbMol-v2, 3 runs (4 to 18 atoms): 17 to 80 s each on 4 vCPUs (AMD EPYC).", "PBE0-D3(BJ) relaxations and vibrations, in the DFT code (18 atoms): 685 s on 16 vCPUs (AMD EPYC).", "single points in four functionals, with PBE0's charges and bond orders, in the DFT code (18 atoms): 150 s on 16 vCPUs (AMD EPYC).", "PBE0-D3(BJ) relaxations and vibrations, in the DFT code (4 atoms): 280 s on 4 vCPUs (AMD EPYC).", "single points in four functionals, with PBE0's charges and bond orders, in the DFT code (4 atoms): 59 s on 4 vCPUs (AMD EPYC).", "PBE0-D3(BJ) relaxations and vibrations, in the DFT code (14 atoms): 222 s on 8 vCPUs (AMD EPYC).", "single points in four functionals, with PBE0's charges and bond orders, in the DFT code (14 atoms): 73 s on 8 vCPUs (AMD EPYC).", "CCSD(T) in a triple-zeta basis, and MP2 in a quadruple-zeta one, in the DFT code (18 atoms): 47 s on one H200.", "CCSD(T) in a triple-zeta basis, and MP2 in a quadruple-zeta one, in the DFT code (4 atoms): 104 s on 8 vCPUs (AMD EPYC).", "CCSD(T) in a triple-zeta basis, and MP2 in a quadruple-zeta one, in the DFT code (14 atoms): 47 s on one H100.", "PBE0-D3(BJ) single points of the two unrelaxed fragments, in the DFT code (14 atoms): 32 s on 8 vCPUs (AMD EPYC)."]}